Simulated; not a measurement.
{"formula": "LaNdCu2O4", "space_group": "P-3m1", "property": "band gap", "method": {"name": "HSE06, without phonons or spin–orbit coupling", "program": "our DFT code", "known_error": "In our tests on 80 compounds of Cu or Ag, HSE06 missed the measured gap by 0.35 eV on average, and was usually too narrow."}, "notes": ["Real 4f levels can lie within the gap, and absorb light below it.", "The remaining notes are on the crystal's structure and ground state.", "Nd is calculated as trivalent, with its 4f electrons held in the core, so their moment and levels are left out. Its PAW file is pslibrary's, regenerated with an added f projector that was set by agreement with VASP.", "r²SCAN binds monovalent Cu in oxides too weakly against divalent Cu and the metal, by about 0.1 eV for each Cu atom in our test against measurement. So it makes Cu₂O unstable against CuO and Cu, though the real one is stable."], "structure": {"cell": {"a": 3.799, "c": 11.303}, "sites": [["La", "1a", 0, 0, 0], ["Nd", "1b", 0, 0, 0.5], ["Cu", "2d", "1/3", "2/3", 0.2519], ["O", "2d", "1/3", "2/3", 0.0929], ["O", "2d", "1/3", "2/3", 0.4107]], "relaxed_in": "r²SCAN", "starting_structure": "a calculated one from the Open Quantum Materials Database"}, "values": {"band_gap_eV": 3.78, "gap_type": "indirect", "valence_top_at": "H", "conduction_bottom_at": "M", "least_direct_gap_eV": 3.88, "least_direct_gap_at": "M"}, "ground_state": {"method": "r²SCAN", "program": "our DFT code", "energy_above_hull_meV_per_atom": 31, "band_gap_eV": 2.7, "magnetic_order_without_4f_moments": "none"}, "run_times": {"this_property": ["Our DFT code, HSE06 single point with band energies (8 atoms, 72 k-points, bands at 2 k-points): 50 s on 16 vCPUs (Intel Xeon)."]}}